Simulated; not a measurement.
{"formula": "CuPtCl5", "space_group": "C2/c", "property": "Bader charges", "method": {"name": "r²SCAN+U+rVV10 (U = 3 eV on Cu), with Bader's analysis of the density", "program": "our DFT code", "known_error": "In our tests on over 100 crystals, our DFT code's and VASP's mean charges of an element differed by 0.01 e in the median, and by about 0.3 e at most, in perchlorates, where our DFT code's match a calculation with all the electrons."}, "notes": ["Sites are numbered by element in the order of the structure's list, and are given only where an element's atoms differ by 0.05 e or more.", "A Bader charge is not an oxidation state: in a salt it's usually smaller, and in an alloy it also counts how the atoms share the space.", "Our own script averages the atoms' charges, and gives any maximum of the density on a bond between two like atoms of a non-metal or metalloid to those atoms.", "Electrons between the atoms, as in an electride, count as an atom's unless the density has a maximum there.", "The values leave out spin–orbit coupling.", "The remaining notes are on the crystal's structure and ground state.", "The ground state's two gaps alone don't show whether spin–orbit coupling has inverted the bands."], "caution": "The crystal's structure or ground state is in some doubt; see the notes after the results.", "values": {"mean_charges_e": {"Cu": 0.75, "Pt": 1.02, "Cl": -0.35}, "charges_of_unlike_sites_e": {"Cl1": -0.22, "Cl2": -0.39, "Cl3": -0.39}, "mean_basin_volumes_Å3": {"Cu": 14.1, "Pt": 15.2, "Cl": 26.6}}, "structure": {"cell": {"a": 8.931, "b": 9.249, "c": 8.943, "beta": 118.66}, "sites": [["Cu", "4e", 0, 0.368, 0.25], ["Pt", "4a", 0, 0, 0], ["Cl", "4e", 0, 0.9113, 0.25], ["Cl", "8f", 0.0486, 0.2472, 0.485], ["Cl", "8f", 0.2071, 0.4544, 0.8474]], "relaxed_in": "r²SCAN+U+rVV10 (U = 3 eV on Cu)", "starting_structure": "a calculated one from the Alexandria database"}, "ground_state": {"method": "r²SCAN+U+rVV10", "program": "our DFT code", "energy_above_hull_meV_per_atom": 66, "magnetic_order": "none"}, "notes_on_the_results": {"notes": ["The remaining notes are on the crystal's structure and ground state.", "The crystal comes out as a metal with its U, which suits insulators: a U favours moments, and an order of charges or orbitals that would open a gap can be missed."]}, "run_times": {"this_property": ["Our DFT code, r²SCAN+U+rVV10 single point with Bader charges (14 atoms, 288 k-points): 42 s on 16 vCPUs (Intel Xeon)."]}}